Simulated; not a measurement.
{"formula": "BiOI", "space_group": "P4/nmm", "property": "lattice thermal conductivity", "of": {"temperature_K": 300}, "method": {"name": "the phonons' Boltzmann equation with three-phonon, four-phonon and isotope scattering, and wave-like tunnelling between branches, on forces from r²SCAN+rVV10", "program": "The DFT code, phono3py 4.13 and FourPhonon 1.3, with our own scripts for the force constants", "known_error": "In our test of r²SCAN+rVV10 near 300 K on 14 crystals of layers or chains, and none of molecules, it was typically a factor of 1.4 from the measured value, and mostly too high."}, "notes": ["The conductivity is a mean over directions, for the perfect lattice as it is at 0 K, whether or not that survives to this temperature.", "The force constants were fitted to the forces in 108 randomly displaced supercells, with Born charges found by perturbation theory with r²SCAN.", "Across weak bonds the value is the least sure: in three layered crystals, other random supercells moved it by 11 to 24%, and the ratio of the best direction to the worst by up to 37%.", "The strongest bonds set the cubic forces' share, which says little of a loosely held atom.", "The carriers' medians are weighted by the heat that each mode carries, and that of the free path needn't be the product of the other two. These medians follow whichever modes still carry the heat, so more scattering can raise them.", "The carriers' speed along a direction is only its part that way, and the figures that name no direction are of the mean.", "Branches are counted from the lowest at each wavevector.", "The phonons' mesh has 2,023 wavevectors, and a listed mode's share of the heat is that of all its equivalent wavevectors together. The modes nearest Γ also stand for the longer waves that the mesh misses, so their shares, and those of the lowest frequencies, depend on the mesh. The four-phonon rates are sampled at random, so the lifetime and share of a mode that is scattered mostly that way can be far off.", "Tunnelling between branches is in the conductivity, and is left out of the shares of the heat and of the medians.", "Wavevectors q are in the reciprocal axes of the conventional cell.", "The vibrations are calculated without spin–orbit coupling, which can shift them with such heavy atoms.", "The remaining notes are on the crystal's structure and ground state.", "The gap in r²SCAN+rVV10 is typically 20 to 30% too narrow, by our tests.", "With spin–orbit coupling a gap in r²SCAN+rVV10 is usually too narrow, so it needn't be nearer the real one than the gap without."], "caution": "Some of these results are doubtful; see the notes after them.", "structure": {"origin_choice": 2, "cell": {"a": 3.99, "c": 9.239}, "sites": [["Bi", "2c", 0.25, 0.25, 0.1319], ["O", "2a", 0.75, 0.25, 0], ["I", "2c", 0.25, 0.25, 0.6689]], "relaxed_in": "r²SCAN+rVV10", "starting_structure": "a measured one from the Crystallography Open Database"}, "values": {"conductivity_W_per_m_K": 2.7, "conductivity_by_axis_W_per_m_K": {"a": 3.7, "b": 3.7, "c": 0.57}, "isotopically_pure_conductivity_W_per_m_K": 2.7, "conductivity_in_100_nm_grains_W_per_m_K": 2.1, "conductivity_by_axis_within_one_100_nm_grain_W_per_m_K": {"a": 2.9, "b": 2.9, "c": 0.39}, "frequency_below_which_heat_is_carried_in_100_nm_grains_cm-1": {"50%": 51, "90%": 256}, "percent_of_heat_by_the_lowest_three_branches_in_100_nm_grains": 60, "lattice_thermal_diffusivity_mm2_per_s": 1.7, "isochoric_heat_capacity_MJ_per_m3_K": 1.55, "heat_carriers": {"median_free_path_nm": 17, "median_speed_km_per_s": 1.7, "median_lifetime_ps": 10, "percent_of_heat_capacity_that_carries_half_the_heat": 2.8}, "heat_carriers_along_the_best_direction": {"median_speed_km_per_s": 1.5, "median_lifetime_ps": 10, "percent_of_heat_capacity_that_carries_half_the_heat": 1.8}, "heat_carriers_along_the_worst_direction": {"median_speed_km_per_s": 1.0, "median_lifetime_ps": 32, "percent_of_heat_capacity_that_carries_half_the_heat": 0.16}, "frequency_below_which_heat_is_carried_cm-1": {"50%": 41, "90%": 126}, "percent_of_heat_by_frequency_cm-1": {"0 to 50": 59, "50 to 100": 29, "100 to 150": 3, "150 to 200": 0, "200 to 250": 1, "250 to 300": 3, "300 to 350": 3, "over 350": 3}, "percent_of_heat_by_branch": {"1": 19, "2": 19, "3": 30, "4": 4, "5": 3, "6": 3, "7 to 18": 22}, "modes_that_carry_the_most_heat": [{"branch": 3, "at": "q = (1/17, 0, 0)", "equivalent_wavevectors": 4, "frequency_cm-1": 18, "speed_km_per_s": 3.5, "lifetime_ps": 57, "percent_of_heat": 2.8}, {"branch": 3, "at": "q = (1/17, 0, 1/7)", "equivalent_wavevectors": 8, "frequency_cm-1": 19, "speed_km_per_s": 3.1, "lifetime_ps": 32, "percent_of_heat": 2.2}, {"branch": 3, "at": "q = (2/17, 1/17, 1/7)", "equivalent_wavevectors": 16, "frequency_cm-1": 40, "speed_km_per_s": 3.1, "lifetime_ps": 20, "percent_of_heat": 2.0}, {"branch": 3, "at": "q = (2/17, 1/17, 3/7)", "equivalent_wavevectors": 16, "frequency_cm-1": 40, "speed_km_per_s": 2.6, "lifetime_ps": 22, "percent_of_heat": 1.5}, {"branch": 3, "at": "q = (2/17, 1/17, 2/7)", "equivalent_wavevectors": 16, "frequency_cm-1": 40, "speed_km_per_s": 2.8, "lifetime_ps": 20, "percent_of_heat": 1.5}, {"branch": 3, "at": "q = (1/17, 1/17, 1/7)", "equivalent_wavevectors": 8, "frequency_cm-1": 27, "speed_km_per_s": 3.4, "lifetime_ps": 21, "percent_of_heat": 1.5}, {"branch": 3, "at": "q = (2/17, 0, 1/7)", "equivalent_wavevectors": 8, "frequency_cm-1": 35, "speed_km_per_s": 3.1, "lifetime_ps": 25, "percent_of_heat": 1.3}, {"branch": 2, "at": "q = (1/17, 0, 0)", "equivalent_wavevectors": 4, "frequency_cm-1": 12, "speed_km_per_s": 2.3, "lifetime_ps": 59, "percent_of_heat": 1.3}], "heat_capacity_weighted_anharmonic_linewidth_percent_of_frequency": 4.1, "cubic_forces_at_classical_thermal_displacements_percent_of_harmonic": 17, "four_phonon_percent_of_heat_carrying_phonons_scattering": 15, "tunnelling_percent_of_conductivity": 4}, "ground_state": {"method": "r²SCAN+rVV10", "program": "dft", "energy_above_hull_meV_per_atom": 0, "magnetic_order": "none"}, "notes_on_the_results": {"notes": ["The conductivity would be 24% higher without four-phonon scattering, and 4% lower in the relaxation-time approximation.", "Our own correction for the longest sound waves, which phono3py's mesh samples poorly, gives 6% of the conductivity.", "The grains' walls are taken to scatter every phonon. The conductivity in grains includes 0.11 W/(m K) of tunnelling, which was calculated again with the walls' scattering added to the modes' widths. The values by axis within one grain include tunnelling.", "Tunnelling isn't calculated again for the mean values without four-phonon scattering and with one isotope of each element, but is held at 0.11 W/(m K).", "By the fitted force constants, the lowest optical mode at Γ is 47 cm⁻¹, moving the atoms mostly perpendicular to c, with 61% of its kinetic energy on I and 38% on Bi; and the lowest mode of the waves that double the cell, at Z, is 13 cm⁻¹, moving the atoms mostly perpendicular to c, with 78% of its kinetic energy on Bi and 19% on I. Under 40 cm⁻¹ the fit can be off by tens of cm⁻¹, and can hide a weak instability. A mode can be low because its atoms are heavy, so these shares needn't show which atom is held most loosely.", "At 300 K its phonons are strongly damped. Heat then also shifts their frequencies, which is left out, and can change the value by a third or more.", "A separate calculation of its harmonic spectrum, by frozen waves, found no imaginary mode at its own wavevectors."]}, "run_times": {"this_property": ["Drawing of randomly displaced supercells: 1 s on 4 vCPUs (AMD EPYC).", "r²SCAN+rVV10 single point, 100 runs: from 12 s (18 atoms, 12 k-points) to 45 s (30 atoms, 8 k-points) on 4 vCPUs (AMD EPYC), summing to 42 min.", "r²SCAN+rVV10 single point, 12 runs: from 11 s (18 atoms, 36 k-points) to 27 s (30 atoms, 3×3×3 k-mesh) on 16 vCPUs (AMD EPYC), summing to 3.1 min.", "r²SCAN DFPT permittivity and Born charges with their ground state (6 atoms, 100 k-points, further k-points of its own for the field's response): 31 s on 4 vCPUs (AMD EPYC).", "phono3py and FourPhonon, phonon Boltzmann transport with three-phonon scattering and randomly sampled four-phonon processes, after a fit of force constants to given forces (6 atoms, 2,023 three-phonon q-points): 6.2 min on 16 vCPUs (Intel Xeon).", "Together these used 5.3 vCPU-hours."]}}